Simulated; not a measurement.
{"formula": "TaPd14Cu", "space_group": "P4/mmm", "property": "orbital make-up of the electronic states", "method": {"name": "r²SCAN, with Löwdin's projections of the states", "program": "our DFT code", "known_error": "In our tests on 61 crystals, our DFT code and VASP agreed within 0.05 eV on a centre and 1 point on a share nine times in ten, but another choice of orbitals often changes a share by 10 to 60% of itself, and typically moves a centre by 0.1 eV, or by 0.3 for an early metal's d and 0.7 for a metal's p."}, "notes": ["Our DFT code projects the states on free atoms' orbitals, made orthogonal by Löwdin's method, and our own script averages over energy, so counts and shares are approximate.", "A shell's centre is the mean energy of the middle 80% of its filled states, over all its element's atoms, and its marks are the means around their 10% and 90% points. Its count includes its share of the bonds, so a formally empty shell has one too.", "Energies are from the Fermi level, and states are counted down to −12 eV, or −17 for Ta 5d. A shell may have gaps between its marks, so its centre is a mean and needn't be a level. Weight in a distant band can pull a mark far out, and the centre too.", "Densities of states are of both spins, and are converged to about 5%, except beside narrow peaks and in dips. Those at the Fermi level are averaged over about 0.1 eV, so beside a steep edge they take in its tail.", "The rest of the states lies in shells that aren't named, such as most elements' outer s, or in no orbital, as between the atoms. Most metals' empty p shells aren't projected on, so their neighbours' counts and shares take in part of that weight.", "These states are calculated without spin–orbit coupling, which would split Ta 5d."], "structure": {"cell": {"a": 5.55, "c": 7.711}, "sites": [["Ta", "1a", 0, 0, 0], ["Pd", "1b", 0, 0, 0.5], ["Pd", "1d", 0.5, 0.5, 0.5], ["Pd", "2e", 0, 0.5, 0.5], ["Pd", "2f", 0, 0.5, 0], ["Pd", "8r", 0.2487, 0.2487, 0.2424], ["Cu", "1c", 0.5, 0.5, 0]], "relaxed_in": "r²SCAN", "starting_structure": "a calculated one from the Alexandria database"}, "values": {"filled_shells": {"Ta 5d": {"electrons_per_atom": 3.5, "centre_eV": -3.58, "lower_mark_eV": -5.3, "upper_mark_eV": -1.1}, "Pd 4d": {"electrons_per_atom": 9.3, "centre_eV": -2.67, "lower_mark_eV": -4.8, "upper_mark_eV": -0.6}, "Cu 3d": {"electrons_per_atom": 9.8, "centre_eV": -2.05, "lower_mark_eV": -3.6, "upper_mark_eV": -0.8}}, "states_at_the_fermi_level_per_eV_per_atom": 0.82, "mean_states_per_eV_per_atom_in_ranges_from_the_fermi_level": {"−1.5 to 0 eV": 1.64, "−0.3 to 0 eV": 1.33, "0 to 0.3 eV": 0.62, "0 to 1.5 eV": 0.42}, "shares_at_the_fermi_level_percent": {"Pd 4d": 89, "Ta 5d": 2, "Cu 3d": 1, "the rest": 8}, "states_at_the_fermi_level_per_eV_per_atom_of_its_element": {"Ta 5d": 0.23, "Pd 4d": 0.84, "Cu 3d": 0.14}}, "ground_state": {"method": "r²SCAN", "program": "our DFT code", "energy_above_hull_meV_per_atom": 21, "magnetic_order": "none"}, "notes_on_the_results": {"notes": ["Within 1.5 eV of the Fermi level the density of states, per eV and atom and averaged over about 0.1 eV, is highest (1.94) at −0.60 eV. Within 1.5 eV of the Fermi level it is lowest (0.26) at +1.15 eV."]}, "run_times": {"this_property": ["Our DFT code, r²SCAN single point with density of states (16 atoms, 245 k-points, 1,296-point k-mesh for the density of states): 60 s on 16 vCPUs (Intel Xeon)."]}}